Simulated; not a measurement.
{"subject": "Segregation of S in place of Ir to the coincidence interface of IrAl(110) with Ta-terminated WC-type TaN(0001)", "series": ["Guests in place of Ir at the coincidence interface of IrAl(110) with Ta-terminated WC-type TaN(0001), in which the guest changes", "S in place of Ir at the interfaces of IrAl (CsCl type), in which the other material or the faces that meet changes"], "method": "Plane-wave PAW r²SCAN, at a cutoff of 570 eV, with no spin–orbit coupling, zero-point energy or entropy. The periodic cell has 220 sites and one guest for every 1.14 nm² of the interface, 9.9 Å from its images. Its size is fixed, and its second interface, whose atoms are held, is 13.0 Å away across the IrAl. The learned potential PET-MAD proposed forms at the interface from 80 starts. r²SCAN relaxed 7 of those forms, mostly the likeliest to be lowest. The perfect crystal, in a cell of 128 sites, was searched likewise. Throughout, the perfect crystal included, the guest replaces one Ir atom. It may prefer another sort of site, which isn't compared here. A guest beside a vacancy wasn't tried, and a large one may lie lower there. Nor was it tried on the sites of the TaN or inside that, where it may lie lower. Relaxations ran to 0.015 eV/Å, looser than the program's default, on 4 k-points with a Gaussian smearing of 0.25 eV. Each energy is a single point on 21 k-points, at a smearing of 0.15 eV, with a search for lower electronic states, extrapolated to no smearing. In those the program solves a few k-points and interpolates to the rest, which isn't its default, and the search's trials take a coarser mesh. The other cells' meshes are about as dense. The other methods are such single points on r²SCAN's lowest structures, scaled to their own volume of IrAl: PBEsol (480 eV, lengths × 0.9984) and RPBE (480 eV, lengths × 1.0128). Neighbours are an element's atoms up to 1.25 times as far as its nearest. A Bader charge is left out where the program warned that the basins are ill-defined. A segregation energy is a form's energy less that of the guest's lowest form in the perfect crystal, so a negative one means that the interface binds it. The perfect crystal's lowest form was also relaxed in r²SCAN in a cell of 432 sites. That changes its lowest energy by -0.23 eV in r²SCAN, and the segregation energies count from there. PBEsol and RPBE take r²SCAN's change. Whether the guest would dissolve or precipitate isn't tested.", "known_errors": "In our tests on 6 cases at interfaces, twice the area moved the lowest segregation energy by 0.04 eV on average (8% of the mean size, and at most 0.11 eV), and the change in the work of separation by 0.07 eV on average (8% of the mean size, and at most 0.18 eV). Harder searches on other potentials found a form over 0.05 eV lower, in the bulk or at the interface, in none of 20 random cases, and on the faces in 4 of 20. None of those tests had a compound wire or SiO2. Perfect IrAl is barely stable against vacancies, and in r²SCAN slightly unstable. ", "lab_check": "Too few measurements could be compared to pass or fail our segregation energies at interfaces. Against the only one, a loosely measured enthalpy at Al's interface with Al₂O₃, r²SCAN bound the guest too weakly, by 57% of the measured size.", "clean_interface": {"method": "r²SCAN", "surface_cells_of_wire_and_partner": [9, 16], "angle_between_their_shortest_lattice_vectors_deg": 5.9, "wire_strain_percent": 0, "partner_principal_strains_percent": [-0.4, -4.2], "wire_thickness_A": 13.0, "partner_thickness_A": 11.1, "wire_atoms_in_a_full_layer": 18, "wire_atoms_added_at_the_interface": 0, "wires_outer_layers": [{"atoms": 18, "spacing_from_the_partners_first_layer_A": 2.38}], "pairs_across_the_interface": {"Al-N": {"shortest_A": 3.87}, "Al-Ta": {"shortest_A": 2.74, "within_3.49_A": {"pairs_per_nm2": 24.5, "mean_A": 2.96}}, "Ir-N": {"shortest_A": 3.82}, "Ir-Ta": {"shortest_A": 2.73, "within_3.73_A": {"pairs_per_nm2": 27.2, "mean_A": 3.01}}}, "work_of_separation_J_m2": 4.76, "work_of_parting_one_layer_within_the_wire_J_m2": 3.9, "found_by": "learned potentials' searches over translations and the number of the wire's formula units, with the lowest forms relaxed in r²SCAN. The orientation and termination were chosen, and the interface was kept sharp."}, "in_the_perfect_crystal": [{"form": "in place of Ir", "r²SCAN": {"site_without_the_guest": {"neighbours": "8 Al at a mean 2.59 Å and 6 Ir at a mean 2.99 Å", "Voronoi_volume_A3": 13.4}, "guest_off_that_site_A": 0.62, "guest_to_neighbours_A": {"Al": [2.34, 2.35, 2.36, 2.36, 2.9, 2.91, 2.91, 2.92], "Ir": [2.46]}, "guest_Voronoi_volume_A3": 13.2, "largest_move_of_the_host_A": 0.08, "guest_Bader_charge_e": -1.55}}], "at_the_interface": [{"form": "in place of Ir, 0.6 Å from the plane", "such_places_per_nm2": 0.88, "r²SCAN": {"site_without_the_guest": {"neighbours": "6 Al at a mean 2.59 Å, 3 Ta at a mean 2.96 Å and 4 Ir at a mean 3.05 Å", "Voronoi_volume_A3": 14.6}, "guest_off_that_site_A": 0.86, "guest_to_neighbours_A": {"Al": [2.4, 2.53, 2.83, 2.94], "Ta": [2.42, 2.51, 2.52], "Ir": [2.54]}, "guest_Voronoi_volume_A3": 14.6, "largest_move_of_the_host_A": 0.13, "segregation_energy_eV": -2.01}}, {"form": "in place of Ir, 0.5 Å from the plane (the roomiest site)", "such_places_per_nm2": 0.88, "r²SCAN": {"site_without_the_guest": {"neighbours": "6 Al at a mean 2.62 Å, 3 Ta at a mean 2.92 Å and 4 Ir at a mean 3.06 Å", "Voronoi_volume_A3": 14.7}, "guest_off_that_site_A": 0.85, "guest_to_neighbours_A": {"Ta": [2.38, 2.48, 2.51], "Al": [2.43, 2.57, 2.84], "Ir": [2.54], "N": [3.23]}, "guest_Voronoi_volume_A3": 14.9, "largest_move_of_the_host_A": 0.14, "segregation_energy_eV": -1.93}}, {"form": "in place of Ir, 0.6 Å from the plane", "such_places_per_nm2": 0.88, "r²SCAN": {"site_without_the_guest": {"neighbours": "6 Al at a mean 2.57 Å, 3 Ta at a mean 2.95 Å and 4 Ir at a mean 3.01 Å", "Voronoi_volume_A3": 14.2}, "guest_off_that_site_A": 0.8, "guest_to_neighbours_A": {"Al": [2.38, 2.58, 2.8, 2.86], "Ta": [2.47, 2.47, 2.49], "Ir": [2.61]}, "guest_Voronoi_volume_A3": 14.5, "largest_move_of_the_host_A": 0.19, "segregation_energy_eV": -1.91}}, {"form": "in place of Ir, 0.5 Å from the plane", "such_places_per_nm2": 0.88, "r²SCAN": {"site_without_the_guest": {"neighbours": "6 Al at a mean 2.61 Å, 3 Ta at a mean 2.88 Å and 4 Ir at a mean 3.03 Å", "Voronoi_volume_A3": 14.6}, "guest_off_that_site_A": 0.75, "guest_to_neighbours_A": {"Ta": [2.41, 2.47, 2.48], "Al": [2.5, 2.54, 2.88, 3.0, 3.12], "Ir": [2.59], "N": [3.23]}, "guest_Voronoi_volume_A3": 14.8, "largest_move_of_the_host_A": 0.13, "segregation_energy_eV": -1.86}}, {"form": "in place of Ir, 0.5 Å from the plane", "such_places_per_nm2": 0.88, "r²SCAN": {"site_without_the_guest": {"neighbours": "6 Al at a mean 2.61 Å, 3 Ta at a mean 2.88 Å and 4 Ir at a mean 3.01 Å", "Voronoi_volume_A3": 14.4}, "guest_off_that_site_A": 0.71, "guest_to_neighbours_A": {"Ta": [2.33, 2.42, 2.43], "Al": [2.54, 2.71, 2.73, 2.9, 3.04], "Ir": [3.04, 3.33, 3.57, 3.64], "N": [3.14]}, "guest_Voronoi_volume_A3": 14.7, "largest_move_of_the_host_A": 0.17, "segregation_energy_eV": -1.68}}, {"form": "in place of Ir, 0.5 Å from the plane", "such_places_per_nm2": 0.88, "r²SCAN": {"site_without_the_guest": {"neighbours": "6 Al at a mean 2.59 Å, 3 Ta at a mean 2.91 Å and 4 Ir at a mean 2.99 Å", "Voronoi_volume_A3": 14.3}, "guest_off_that_site_A": 0.76, "guest_to_neighbours_A": {"Ta": [2.32, 2.37, 2.46], "Al": [2.45, 2.56, 2.89, 2.91], "Ir": [3.13, 3.23, 3.49, 3.75], "N": [3.13]}, "guest_Voronoi_volume_A3": 14.5, "largest_move_of_the_host_A": 0.16, "segregation_energy_eV": -1.61}}, {"form": "in place of Ir, 3.4 Å from the plane (the tightest site)", "such_places_per_nm2": 0.88, "r²SCAN": {"site_without_the_guest": {"neighbours": "8 Al at a mean 2.59 Å and 6 Ir at a mean 2.99 Å", "Voronoi_volume_A3": 13.4}, "guest_off_that_site_A": 0.66, "guest_to_neighbours_A": {"Al": [2.26, 2.32, 2.62, 2.65, 2.66, 2.75], "Ir": [2.55, 2.65, 3.15, 3.18]}, "guest_Voronoi_volume_A3": 13.5, "largest_move_of_the_host_A": 0.2, "guest_Bader_charge_e": -1.43, "segregation_energy_eV": 0.35}}], "lowest_form": {"segregation_energy_eV": {"r²SCAN": -2.01, "PBEsol": -1.91, "RPBE": -1.7}, "agreement": "The methods agree on the sign. In r²SCAN, PBEsol and RPBE the interface binds the guest. They span 0.31 eV, or 15% of the largest."}, "cohesion": {"method": "The cell is parted between its two materials by 13 Å of vacuum, with a dipole correction, and relaxed. The change in the work of separation is the guest's energy on the faces less that in its lowest form at the interface (Rice and Wang's measure), so a positive one strengthens it and a negative one embrittles it. This is ideal brittle parting, with no plasticity, and it matters only as far as the guest gathers there. r²SCAN relaxed 4 of the potential's forms on the faces. The two materials stay joined at the cell's second interface.", "lab_check": "This sort missed its lab check, of the sign of a guest's effect on adhesion. With the guest in the lowest form that counted on either face, r²SCAN (in some cases r²SCAN+rVV10) had the right sign in 12 of 13 cases where it lowers a measured adhesion, and in 6 of 11 where it raises one (3 of 11 before we found values on oxides' faces unsound, and stopped counting them). With the guest kept on the wire's face those were 9 of 13 and 9 of 11. Most of the measurements are loose, and a bare face can be far more reactive than a real one.", "doubts": ["Some of these results are doubtful; see the notes after them."], "with_the_guest_on_the_face_of_the_wire": {"form": "1.5 Å beyond the outermost plane of the face of IrAl, with one Ir site left empty 3.1 Å away", "r²SCAN": {"site_without_the_guest": {"neighbours": "6 Al at a mean 2.56 Å and 4 Ir at a mean 2.98 Å"}, "guest_off_that_site_A": 3.12, "guest_to_neighbours_A": {"Al": [2.29, 2.29], "Ir": [2.43]}, "largest_move_of_the_host_A": 0.17, "guest_Bader_charge_e": -1.23, "change_in_work_function_eV": 0.05, "segregation_energy_eV": -3.93}, "change_in_work_of_separation_eV_per_guest": {"r²SCAN": -1.92, "PBEsol": -1.46, "RPBE": -1.78}, "at_this_coverage": {"r²SCAN": {"J_m2": -0.27, "percent_of_the_clean_work": -5.7}}, "agreement": "The methods agree on the sign. In r²SCAN, PBEsol and RPBE it lowers the work of this parting, which isn't the easiest. They span 0.46 eV, or 24% of the largest."}, "with_the_guest_on_the_face_of_the_other_material": {"form": "1.8 Å beyond the outermost plane of the face of TaN, with one Ir site left empty on the other face", "r²SCAN": {"site_without_the_guest": {"neighbours": "6 Al at a mean 2.56 Å and 4 Ir at a mean 2.98 Å"}, "guest_to_neighbours_A": {"Ta": [2.44, 2.47, 2.48], "N": [3.23]}, "largest_move_of_the_host_A": 0.17, "guest_Bader_charge_e": -1.03, "change_in_work_function_eV": -0.01, "segregation_energy_eV": -5.88}, "change_in_work_of_separation_eV_per_guest": {"r²SCAN": -3.88, "PBEsol": -3.37, "RPBE": -3.6}, "at_this_coverage": {"r²SCAN": {"J_m2": -0.55, "percent_of_the_clean_work": -11.4}}, "agreement": "The methods agree on the sign. In r²SCAN, PBEsol and RPBE it lowers the work of separation of the interface. They span 0.51 eV, or 13% of the largest."}, "notes_on_the_results": {"doubts": ["In r²SCAN, on the faces, the cell without the guest is magnetic, which may be an artefact.", "The clean IrAl parts more easily within itself, so this isn't where the joint would break, and its own atoms may also gain by staying on the other face."]}}, "structure": {"about": "The lowest form at the interface, relaxed in r²SCAN, in Å, from the guest outwards. The interface is normal to z.", "cell": [[8.981, 4.234, 0.0], [-8.981, 8.467, 0.0], [-0.547, 1.34, 24.128]], "atoms": "S 0.00 0.00 0.00; Al 0.96 -2.10 -0.66; Ta -0.30 -1.56 1.82; Ta -1.30 1.11 1.83; Ta 1.47 0.87 1.85; Al 0.89 2.28 -0.64; Ir 2.45 0.04 -0.66; Al 0.82 0.09 -2.70; Al -2.07 -1.98 -0.65; Al -2.20 2.21 -0.60; Al -2.09 0.10 -2.58; Ir -0.64 -2.03 -2.79; Ir -0.65 2.23 -2.73; N 1.26 -0.81 3.27; Ta 2.56 -1.81 1.77; N -1.54 -0.54 3.29; Ir -3.72 0.08 -0.52; Ta -3.06 -1.26 1.81; N 0.17 1.87 3.29; Ta 0.40 3.55 1.79; Ir -0.59 -4.09 -0.61; Ir 2.36 -2.02 -2.79; Ir 2.35 2.21 -2.73; Al 3.92 -2.00 -0.62; Ir -0.72 4.37 -0.56; Al 3.88 2.17 -0.60; Ta 4.19 0.54 1.77; N -0.42 -3.21 3.24; Ta 0.90 -4.21 1.76; Ta -4.06 1.42 1.83; N 2.97 1.60 3.28; N -2.61 2.13 3.29; Al 3.88 0.10 -2.74; Ta -1.97 -3.97 1.74; Ir 2.38 -4.12 -0.60; Ta -2.40 3.78 1.78; Ir -0.65 0.09 -4.84; Ta 3.17 3.28 1.81; Ta -0.22 -1.51 4.71; Ir -3.63 -2.02 -2.75; Ta 1.47 0.88 4.72; Ta -1.33 1.15 4.72; Al 0.86 -4.13 -2.76; Ir -3.65 2.21 -2.72; Al 0.83 4.34 -2.69; N 2.40 -3.46 3.24; N 4.06 -1.07 3.26; Al 0.86 -2.03 -4.87; Al 0.85 2.21 -4.82; Al -2.12 -4.13 -2.76; Ir 2.35 0.09 -4.86; N -4.32 -0.24 3.28; N -3.23 -2.93 3.24; Ir 5.44 0.10 -0.64; Al -2.15 4.33 -2.71; N -0.94 4.51 3.26; Ta 2.59 -1.78 4.69; Al -2.13 -2.02 -4.85; Al -5.18 2.24 -0.58; N 1.86 4.26 3.27; Al -2.14 2.21 -4.82; Ta -3.02 -1.24 4.71; Ir -3.66 4.38 -0.59; Al -5.16 0.09 -2.65; Ta 0.36 3.53 4.72; Ir -3.63 0.09 -4.81; Ta 5.38 -2.04 1.78; Ta 3.76 -4.44 1.77; Al 3.86 -4.13 -2.73; Ta 0.91 -4.15 4.70; N 1.28 -0.79 6.15; N -1.52 -0.53 6.16; Ir 5.36 -2.01 -2.80; Ta 4.27 0.61 4.70; Ta -1.90 -3.89 4.69; Ta -4.13 1.41 4.73; N 0.16 1.86 6.17; Ir -0.64 -4.16 -4.91; Ta -2.45 3.79 4.71; Al 3.85 -2.02 -4.88; Ta 3.16 3.27 4.72; Ir -0.64 4.35 -4.86; Al 3.85 2.21 -4.84; Ir -6.73 0.15 -0.53; N -5.42 2.39 3.29; Ir 2.36 -4.14 -4.87; N -3.75 4.76 3.24; N -0.40 -3.18 6.15; Al 0.85 0.09 -6.96; N 2.97 1.59 6.16; N -2.64 2.12 6.18; Al 6.85 -1.99 -0.60; Ir 5.35 0.10 -4.88; Al -2.14 0.09 -6.94; Ir -0.65 -2.03 -6.98; Ir -0.64 2.21 -6.93; Ta -6.87 1.71 1.82; Al -5.13 2.21 -4.83; Ta 5.40 -2.04 4.69; N 2.40 -3.44 6.16; N 4.09 -1.06 6.15; N -3.21 -2.91 6.15; Ir -6.64 2.23 -2.74; N -4.33 -0.26 6.17; Ir 2.35 -2.03 -6.99; Ir 2.36 2.20 -6.94; N -0.96 4.50 6.17; N 1.85 4.24 6.17; N 6.89 -1.33 3.26; Ta -0.20 -1.50 7.61; Ta -0.77 6.17 4.70; Ta 1.48 0.89 7.61; Ta -1.33 1.15 7.63; Al 3.84 0.09 -6.98; Al 0.85 -6.26 -4.86; Ir -3.63 -2.03 -6.96; Ir -3.63 2.21 -6.93; Ta -5.26 4.05 4.71; Al 0.85 -4.15 -7.00; Ir -6.63 0.09 -4.82; Al 0.87 4.33 -6.95; Ta 2.60 -1.77 7.61; Ta -3.01 -1.23 7.62; Ir 5.35 -4.14 -4.86; Ta 0.35 3.53 7.63; Al -2.14 -4.15 -7.00; Al -2.13 4.33 -6.97; Al -8.18 2.25 -0.59; Ta -6.94 1.68 4.72; N -5.45 2.38 6.18; Al -5.12 0.09 -6.92; Al 6.84 -2.02 -4.89; N -3.77 4.76 6.17; Ta 0.91 -4.15 7.61; Ta 8.24 -2.28 1.80; Ta -1.89 -3.88 7.60; Ta 4.29 0.62 7.60; Ta -4.14 1.41 7.64; Ta -2.47 3.79 7.63; Ta 3.16 3.27 7.63; Al 3.85 -4.14 -6.98; Ir 8.33 -2.01 -2.77; Ir 5.34 -2.03 -7.00; Ir -0.64 0.10 -9.04; N 1.31 -0.76 9.05; N -1.50 -0.51 9.07; N 0.18 1.87 9.05; N -8.24 2.65 3.27; N 6.89 -1.33 6.15; Ir 2.34 0.10 -9.07; Al 0.87 2.21 -9.07; Al 0.83 -2.03 -9.14; Ta 5.40 -2.04 7.61; Al -2.12 2.21 -9.06; N -0.39 -3.15 9.04; Al -2.15 -2.03 -9.12; N 3.00 1.61 9.03; N -2.65 2.12 9.07; Ir -3.62 0.10 -9.01; Ta -0.78 6.17 7.62; Ir -6.62 2.21 -6.95; N 4.10 -1.03 9.04; N 2.39 -3.43 9.06; N -3.17 -2.89 9.03; Ir -0.66 -4.15 -9.10; Ir -0.62 4.30 -9.04; N -4.31 -0.26 9.08; Al 3.85 2.21 -9.09; Ta -5.27 4.05 7.63; Al 3.82 -2.04 -9.16; N -0.99 4.48 9.09; N 1.84 4.22 9.09; Ir 2.34 -4.15 -9.08; Ta -6.96 1.67 7.63; Ir 5.32 0.08 -9.10; Ta -0.15 -1.48 10.52; Al -5.11 2.20 -9.07; N -8.26 2.65 6.17; Ta 1.55 0.91 10.50; Ta -1.30 1.17 10.53; N -5.48 2.38 9.07; N -3.80 4.75 9.09; Ta 2.62 -1.75 10.52; Ta -2.96 -1.23 10.54; Ir 8.34 -2.03 -7.00; Al 0.86 -6.27 -9.11; Ta 0.33 3.47 10.57; Ir -6.60 0.08 -9.01; Al 0.81 0.11 -11.22; Ir 5.35 -4.15 -9.06; Ta -1.84 -3.88 10.50; Ta 0.89 -4.19 10.53; Ta 4.37 0.65 10.48; Al -2.14 0.12 -11.21; Ta -4.16 1.41 10.54; Ir -0.59 2.23 -11.20; N 6.88 -1.32 9.05; Ir -0.72 -1.98 -11.25; Ta 3.19 3.24 10.56; Ta -2.53 3.71 10.58; Al 6.83 -2.04 -9.16; Ir 2.36 2.25 -11.21; Ir 2.25 -2.01 -11.28; Al 3.78 0.11 -11.24; Ir -3.56 2.20 -11.16; Ir -3.67 -1.97 -11.23; Ta 5.36 -2.03 10.52; Al 0.83 -4.17 -11.23; Al 0.94 4.33 -11.18; Al -2.06 4.29 -11.17; Al -2.21 -4.15 -11.24; Ta -0.84 6.13 10.53; Al -5.09 0.12 -11.20; Ta -5.35 3.98 10.56; N -8.29 2.63 9.06; Al 3.87 -4.19 -11.21; Ir 5.27 -2.06 -11.29; Ta -7.00 1.64 10.54; Ir -6.56 2.18 -11.15; Ir 8.36 -2.08 -11.21"}, "run_times": ["relaxations with the learned potential PET-MAD, which propose the guest's sites, 3 runs (128 to 220 atoms): 76 to 494 s each on 16 vCPUs (AMD EPYC).", "r²SCAN relaxation, 3 runs (128 atoms): 102 to 263 s each on 8 vCPUs (AMD EPYC).", "r²SCAN single point, with a search for lower electronic states, in the DFT code, 2 runs (128 to 220 atoms): 34 to 899 s each on one H200.", "r²SCAN single point, with a search for lower electronic states, in the DFT code, 2 runs (128 atoms): 296 to 322 s each on 16 vCPUs (AMD EPYC).", "PBEsol stresses of the perfect crystal, for its lattice, in the DFT code (2 atoms): 8 s on 16 vCPUs (AMD EPYC).", "PBEsol single point, with a search for lower electronic states, in the DFT code, 2 runs (128 atoms): 142 to 156 s each on 16 vCPUs (AMD EPYC, Intel Xeon).", "RPBE stresses of the perfect crystal, for its lattice, in the DFT code (2 atoms): 8 s on 16 vCPUs (AMD EPYC).", "RPBE single point, with a search for lower electronic states, in the DFT code, 2 runs (128 atoms): 89 to 145 s each on 16 vCPUs (AMD EPYC, Intel Xeon).", "r²SCAN relaxation, 2 runs (220 atoms): 25 s each on one H200.", "r²SCAN relaxation, 8 runs (220 atoms): 543 to 832 s each on 16 vCPUs (AMD EPYC, Intel Xeon).", "r²SCAN single point, with a search for lower electronic states, in the DFT code, 8 runs (220 atoms): 1,002 to 3,342 s each on 32 vCPUs (AMD EPYC, Intel Xeon).", "PBEsol single point, with a search for lower electronic states, in the DFT code, 3 runs (220 atoms): 43 to 75 s each on one H100.", "PBEsol single point, with a search for lower electronic states, in the DFT code, 2 runs (220 atoms): 41 to 67 s each on one H200.", "RPBE single point, with a search for lower electronic states, in the DFT code, 3 runs (220 atoms): 40 to 92 s each on one H100.", "RPBE single point, with a search for lower electronic states, in the DFT code, 2 runs (220 atoms): 46 to 72 s each on one H200.", "r²SCAN relaxation, 6 runs (220 to 432 atoms): 26 to 42 s each on one H100.", "r²SCAN single point, with a search for lower electronic states, in the DFT code, 5 runs (128 to 432 atoms): 36 to 738 s each on one H100."]}